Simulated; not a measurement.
{"formula": "CdZnSe2", "space_group": "I-42d", "property": "point defect", "of": {"defect": "Cd vacancy"}, "method": {"name": "HSE06 supercell at one k-point, with the atoms held where r²SCAN+rVV10 left them after a search in PBEsol, and corrected for its size", "program": "VASP 6.6.1, with our DFT code for the band gap and the permittivities, and pydefect 0.10.1 for the correction", "known_error": "This sort of defect wasn't checked systematically, but donors' levels deeper than 0.1 eV were 0.3 eV from measured ones on average, and anion vacancies' 0.5 eV; it binds localised holes less deeply than our study in r²SCAN, by up to 2 eV in the widest gaps."}, "notes": ["Charges from +4 to −2 were calculated, in a supercell of 48 atoms whose images lie 11.0 Å apart. There, at one mean-value k-point, away from Γ, VASP relaxed 27 defect structures with PBEsol, and then, with r²SCAN+rVV10, the best at each charge that the defect held. A relaxation stops, often at its first step in the second functional, once it is predicted to gain under 4 meV more in the first or 8 meV in the second, and that gain is counted. One that runs out of steps may have up to 50 meV left. The size correction (after Kumagai and Oba) uses a static permittivity of 9.7.", "VASP then ran HSE06 on six of the defect's structures and on the perfect cell, with the atoms held. Those are the states that were stable in r²SCAN or might become so, and the hybrid hasn't tested any other charge. The valence-band top is the perfect cell's highest level, moved by r²SCAN's step from its k-point to the true top, and the gap of 1.9 eV is HSE06's by our DFT code.", "At a charge of 0 or above, the vacancy's holes can bond the anions around it in many ways. So further starting structures brought those anions together, or moved one towards the empty site. The most promising new structures, if any, were also relaxed in r²SCAN+rVV10, and count where it finds them clearly lower. A still lower one isn't ruled out.", "The remaining notes are on the crystal's structure and ground state.", "The gap in r²SCAN+rVV10 is typically 20 to 30% too narrow, by our tests."], "caution": "Some of these results are doubtful; see the notes after them.", "structure": {"cell": {"a": 5.895, "c": 11.604}, "sites": [["Cd", "4a", 0, 0, 0], ["Zn", "4b", 0, 0, 0.5], ["Se", "8d", 0.278, 0.25, 0.125]], "relaxed_in": "r²SCAN+rVV10", "starting_structure": "a calculated one from the Alexandria database"}, "values": {"host_band_gap_eV": 1.9, "stable_charges": [2, 0, -2], "further_charges_may_be_stable": true, "transition_levels": [{"charges": "+2/0", "above_valence_band_eV": 0.46, "below_conduction_band_eV": 1.44}, {"charges": "0/-2", "above_valence_band_eV": 0.73, "below_conduction_band_eV": 1.17}]}, "ground_state": {"method": "r²SCAN+rVV10", "program": "our DFT code", "energy_above_hull_meV_per_atom": 4, "magnetic_order": "none"}, "notes_on_the_results": {"notes": ["As the Fermi level rises through the gap, the defect's charge goes from +2 to 0, then −2. (+2/0) lies 0.46 eV above the valence-band top and 1.44 eV below the conduction-band bottom. It takes more than one electron at once (negative U), and there the charge +1 lies 0.69 eV higher. (0/−2) lies 0.73 eV above the valence-band top and 1.17 eV below the conduction-band bottom. It takes more than one electron at once, but there the charge −1 lies 0.04 eV higher, so near that a negative U isn't shown.", "Counting from the valence-band top, the study from r²SCAN+rVV10's energies, in the same gap, has (+2/−1) unsettled at 0.30 eV; (−1/−2) at 0.92 eV. That study's energy at a charge of −1 isn't plain r²SCAN's, whose self-interaction tends to spread a carrier. The trapped hole's energy is taken from its orbital, as calculated in the same structure without that carrier.", "At a charge of −2, its 4 nearest Se (at first 2.64 Å away) move about 0.25 Å inwards. At a charge of 0, one Se atom nearby moves 1.2 Å towards the site, and then has 1 Se at 2.42 Å, 1 Zn at 2.51 Å and 1 Cd at 2.69 Å, while one other Se atom moves 0.7 Å towards the site. At a charge of +2, one Se atom nearby moves 3.3 Å, into the empty site, and then has 3 Se at 2.49 to 2.64 Å.", "With self-interaction taken out, the study in r²SCAN traps a hole 0.92 eV from the valence-band top, at a charge of −1. Methods can differ by half an eV or more on such a carrier, even on one structure.", "At a charge of +2 it has in effect become Se on Cd's site beside a vacancy of Se. No barrier to that change was calculated, so a plain vacancy may persist, with other levels. Only the nearest neighbours are listed, so longer bonds may be left out."]}, "run_times": {"this_property": ["Our DFT code, r²SCAN single point, 2 runs (8 atoms): 6 s (75 k-points) and 8 s (200 k-points) on 4 vCPUs (AMD EPYC).", "Our DFT code, r²SCAN single point with band energies, 3 runs (8 atoms): from 6 s (75 k-points, bands at 3 k-points) to 10 s (5×5×5 k-mesh, bands at 4 k-points) on 4 vCPUs (AMD EPYC), summing to 26 s.", "Our DFT code, HSE06 single point (8 atoms, 75 k-points): 26 s on 16 vCPUs (AMD EPYC).", "Our DFT code, r²SCAN DFPT Γ-point phonons, permittivity and Born charges with their ground state (8 atoms, 147 k-points, further k-points of its own for the field's response): 54 s on 16 vCPUs (AMD EPYC).", "pydefect, finite-size charge corrections, 39 runs: 2 to 4 s each on 4 vCPUs, summing to 93 s.", "Its runs, timed or not, include those on the perfect crystal, and the semilocal search for the defect's structures."]}}